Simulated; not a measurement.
{"formula": "KBa2IrO4", "space_group": "I4/mmm", "property": "band gap", "method": {"name": "HSE06, without phonons or spin–orbit coupling", "program": "dft", "known_error": "In our one test on a magnet of a 4d or 5d metal HSE06's gap was about 2 eV wider than the measured one, and in 44 magnetic insulators of 3d metals it missed by 0.7 eV on average."}, "notes": ["Whether the gap is direct is judged in the zone of the magnetic cell, which is twice as large as the crystal's primitive cell and folds its bands.", "Spin–orbit coupling, which is left out, may change this gap.", "The remaining notes are on the crystal's structure and ground state.", "The magnetic orders were compared without spin–orbit coupling, which is strong on Ir, and can change which is lowest.", "r²SCAN can choose the wrong magnetic order, or give one to a crystal that really has none."], "caution": "The crystal's structure or ground state is in some doubt; see the notes after the results.", "structure": {"cell": {"a": 6.297, "c": 7.185}, "sites": [["K", "2a", 0, 0, 0], ["Ba", "4d", 0, 0.5, 0.25], ["Ir", "2b", 0, 0, 0.5], ["O", "8h", 0.2799, 0.2799, 0]], "relaxed_in": "r²SCAN", "starting_structure": "a calculated one from the Alexandria database"}, "values": {"band_gap_eV": 1.93, "gap_type": "indirect", "least_direct_gap_eV": 2.02, "band_gap_with_spin_orbit_eV": null}, "ground_state": {"method": "r²SCAN", "program": "dft", "energy_above_hull_meV_per_atom": 18, "band_gap_eV": 0.66, "band_gap_with_spin_orbit_eV": 0.68, "magnetic_order": "antiferromagnetic"}, "notes_on_the_results": {"notes": ["HSE06 with spin–orbit coupling isn't set up here for magnets. The change that the coupling makes in r²SCAN would leave a gap of 1.96 eV, but what it does to this partly filled shell there needn't hold in HSE06.", "The remaining notes are on the crystal's structure and ground state.", "In its magnetic order, a distortion strains the crystal by up to 1.8% and shifts atoms by up to 0.03 Å, which is averaged out in the structure that is given."]}, "run_times": {"this_property": ["HSE06 single point with band energies (16 atoms, 32 k-points, bands at 1 k-point, spin-polarised): 27 s on 16 vCPUs (Intel Xeon)."]}}